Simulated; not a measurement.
{"formula": "SrSn5Te6", "space_group": "C2/m", "property": "band gap under pressure", "method": {"name": "r²SCAN+rVV10, from cells of slightly less and more volume with the shape and atoms relaxed, at 0 K", "program": "dft", "known_error": "In our tests of r²SCAN on nine mostly stiff crystals without moments, the gap's dE/d ln V was on average 1.0 eV from the measured one and its dE/dP 7 meV per GPa, though a soft crystal's error per GPa can be many times that."}, "notes": ["The slopes leave out spin–orbit coupling, which can change them.", "The remaining notes are on the crystal's structure and ground state.", "Without spin–orbit coupling, a narrow gap in r²SCAN+rVV10 of a compound of Sb, Te, Hg or Tl can be too wide as well as too narrow.", "With spin–orbit coupling a gap in r²SCAN+rVV10 is usually too narrow, so it needn't be nearer the real one than the gap without."], "values": {"gap_slope_with_pressure_meV_per_GPa": -57.0, "gap_slope_with_log_volume_eV": 2.53, "least_direct_gap_slope_with_log_volume_eV": 2.53, "hydrostatic_bulk_modulus_GPa": 44.4}, "structure": {"cell": {"a": 7.846, "b": 13.583, "c": 7.837, "beta": 109.47}, "sites": [["Sr", "2a", 0, 0, 0], ["Sn", "2d", 0, 0.5, 0.5], ["Sn", "4g", 0, 0.3327, 0], ["Sn", "4h", 0, 0.1638, 0.5], ["Te", "4i", 0.2581, 0, 0.7485], ["Te", "8j", 0.2443, 0.3292, 0.745]], "relaxed_in": "r²SCAN+rVV10", "starting_structure": "a calculated one from the Alexandria database"}, "ground_state": {"method": "r²SCAN+rVV10", "program": "dft", "energy_above_hull_meV_per_atom": 29, "band_gap_eV": 0.51, "band_gap_with_spin_orbit_eV": 0.36, "magnetic_order": "none"}, "notes_on_the_results": {"notes": ["With 2% less and more volume (steps of 0.02 in ln V), and the shape and atoms relaxed, the pressure changes by +0.93 and −0.85 GPa, which is a bulk modulus of 44.4 GPa. Each 1% of volume changes a by 0.34%, b by 0.33% and c by 0.33%, and the angles too.", "The r²SCAN+rVV10 gap changes by −52 meV when squeezed and by +49 meV when stretched, so dE/d ln V is 2.53 eV and dE/dP is −57.0 meV per GPa.", "The gap stays direct, so the least direct gap has nearly the same slope."]}, "run_times": {"this_property": ["r²SCAN+rVV10 relaxation in a fixed cell, 7 runs (12 atoms, 5×5×5 k-mesh): from 13 s (1 step) to 28 s (5 steps) on 16 vCPUs (AMD EPYC), summing to 2.4 min.", "r²SCAN+rVV10 single point with band energies, 3 runs (12 atoms, 4×4×4 k-mesh, bands at 49 k-points): 12 to 15 s each on 16 vCPUs (AMD EPYC), summing to 41 s.", "Together these used 49 vCPU-minutes."]}}